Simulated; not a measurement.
{"formula": "Cs2UBr6Cl", "space_group": "R-3", "property": "band gap", "method": {"name": "HSE06, without phonons or spin–orbit coupling", "program": "dft", "known_error": "We have no test on such magnets, and in our tests on four magnetic dioxides of actinides HSE06 missed the measured gap by 0.3 eV on average."}, "notes": ["Spin–orbit coupling, which is left out, splits a partly filled f shell, and may change this gap markedly.", "Coordinates of k are in the reciprocal axes of the conventional cell.", "The remaining notes are on the crystal's structure and ground state.", "The ground state's moments on uranium are the spins alone, without the orbital moments that spin–orbit coupling brings. The real moments on uranium, and their order, may be quite different, or they may vanish.", "r²SCAN+U can choose the wrong magnetic order, or give one to a crystal that really has none."], "caution": "The crystal's structure or ground state is in some doubt; see the notes after the results.", "structure": {"cell": {"a": 9.321, "c": 16.125}, "sites": [["Cs", "6c", 0, 0, 0.2996], ["U", "3a", 0, 0, 0], ["Br", "18f", 0.0329, 0.2524, 0.0962], ["Cl", "3b", 0, 0, 0.5]], "relaxed_in": "r²SCAN+U (U = 1 eV on uranium)", "starting_structure": "a calculated one from the Alexandria database"}, "values": {"band_gap_eV": 1.78, "gap_type": "direct", "valence_top_at": "zone-boundary point k = (0.5, 0, 0.5)", "conduction_bottom_at": "zone-boundary point k = (0.5, 0, 0.5)", "least_direct_gap_eV": 1.78, "band_gap_with_spin_orbit_eV": null, "sizes_of_the_largest_moments_within_atomic_spheres_μB": {"U": 1.19}}, "ground_state": {"method": "r²SCAN+U", "program": "dft", "energy_above_hull_meV_per_atom": 98, "band_gap_eV": 0.91, "band_gap_with_spin_orbit_eV": 0.81, "magnetic_order": "ferromagnetic", "kind_of_order_is_decided_in_this_method": false}, "notes_on_the_results": {"notes": ["Both edges belong to the majority spin.", "HSE06 with spin–orbit coupling isn't set up here for magnets. The change that the coupling makes in r²SCAN+U would leave a gap of 1.68 eV, but what it does to this partly filled shell there needn't hold in HSE06.", "The remaining notes are on the crystal's structure and ground state.", "The magnetic order is undecided, since the lowest states are too close to rank with confidence. The spins lie 7.6 Å or more apart and hardly couple, so they would be paramagnetic at all but the lowest temperatures.", "The gap depends on the order: in r²SCAN+U and on the same k-points, another state, with opposed spins and no net moment, has a gap that is 0.10 eV wider."]}, "run_times": {"this_property": ["HSE06 single point with band energies, 2 runs (10 atoms, 3×3×3 k-mesh, bands at 4 k-points, spin-polarised): 4.4 to 6.0 min each on 16 vCPUs (Intel Xeon).", "PBEsol+U single point, 2 runs (10 atoms, 9 k-points, spin-polarised): 13 to 22 s each on 4 vCPUs (Intel Xeon).", "PBEsol+U search for the lowest filling of the orbitals (10 atoms, 9 k-points, spin-polarised, light settings): 3.5 min on 4 vCPUs (Intel Xeon).", "Together these used 3.0 vCPU-hours."]}}